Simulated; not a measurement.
{"formula": "CaMg6Ga6", "space_group": "Immm", "property": "optical response and colour of a metal", "method": {"name": "r²SCAN", "program": "dft", "known_error": "In our tests on 21 metals, its reflectance near 633 nm missed the measured one by 4 percentage points in the median, but by 19 to 28 in copper, TiN and AuAl₂, and in an earlier test by 38 in VN."}, "notes": ["The spectrum is that of independent particles, without local fields or spin–orbit coupling. The free electrons' damping isn't calculated, but taken as 0.1 eV. The transitions between bands are smeared by 0.1 eV, and their lifetimes, which would smooth peaks and dips, are left out.", "A reflectance is a flat surface's at normal incidence, and the colour is that of its mirror reflection in daylight. They and ε are means over polarisations. The film is free-standing and has that mean ε, and the sunlight is AM1.5G. The sphere is far smaller than the wavelength, and a value for a range is a mean over photon energy. The dip is the lowest clear local minimum from 390 to 750 nm, and its place is only rough.", "The lowest plasmon is taken as the first energy at which ε₁ rises through zero with an ε₂ under 2, or under 5 if that zero is sharp. The strongest peak of energy loss can lie far higher. Over 8 eV ε₁ often grazes zero, so the plasmon can be many eV wide, and another zero could have counted. Its energy hasn't been tested against measurement."], "structure": {"cell": {"a": 5.497, "b": 9.583, "c": 9.819}, "sites": [["Ca", "2a", 0, 0, 0], ["Mg", "4g", 0, 0.3485, 0], ["Mg", "4i", 0, 0, 0.3515], ["Mg", "4j", 0.5, 0, 0.2002], ["Ga", "4h", 0, 0.2774, 0.5], ["Ga", "8k", 0.25, 0.25, 0.25]], "relaxed_in": "r²SCAN", "starting_structure": "a calculated one from the Alexandria database"}, "values": {"unscreened_plasma_energy_of_free_electrons_eV": 6.5, "least_unscreened_plasma_energy_over_polarisations_eV": 4.55, "polarisation_of_plasmon_and_onset": "along c", "lowest_plasmon_eV": 12.73, "interband_onset_eV": null, "reflectance_percent": {"450 nm": 74, "550 nm": 76, "633 nm": 79, "650 nm": 80}, "permittivity_at_633_nm": {"ε1": -23, "ε2": 17}, "dip_in_reflectance": {"wavelength_nm": 480, "reflectance_percent": 73}, "interband_ε2": {"0.5 eV": 175, "0.75 eV": 97, "1 eV": 50, "1.25 eV": 36, "1.5 eV": 26, "2 eV": 17, "3 eV": 10, "5 eV": 2.5}, "plasmonic_quality_−ε1/ε2_at_633_nm": 1.3, "colour_CIELAB": {"L*": 90, "a*": 2, "b*": 2, "C*": 2}, "sunlight_absorbed_by_an_opaque_piece_percent": 19, "daylight_through_a_10_nm_film_percent": 20, "width_of_hyperbolic_range_eV": 0.0, "absorption_of_a_small_sphere_in_water_um2_per_um3": {"400 to 700 nm": 10, "700 to 1350 nm": 1.8}, "mean_interband_ε2_from_800_to_2500_nm": 67}, "ground_state": {"method": "r²SCAN", "program": "dft", "energy_above_hull_meV_per_atom": 83, "magnetic_order": "none"}, "notes_on_the_results": {"notes": ["The free electrons' plasma energy is 6.50 eV (7.2 along a, 4.6 along b and 7.4 along c). The plasmon is given for light polarised along c, where the crystal conducts best. With the transitions between bands, the lowest plasmon lies at 12.73 eV, where that polarisation's ε₁ rises through zero and ε₂, with the free electrons' part, is 0.07.", "For light polarised along c, the ε₂ of the transitions between bands is already over 1 at 0.3 eV, the lowest energy that is looked at, so no onset is given. A clear window, in which it stays under 1 just above the plasmon, is looked for only where the plasmon lies under 5 eV.", "At 633 nm, depending on the polarisation, it reflects 80% along a, 77% along b and 81% along c, a contrast of 4 points.", "The absorption of a small sphere of it in water has no strong, clear peak between 0.5 and 5 eV, but rises to 100 μm² per μm³ by 5 eV. The sphere's plasmon needs ε₁ near −3.5 and a small ε₂."]}, "run_times": {"this_property": ["r²SCAN single point with independent-particle optics (13 atoms, 256 k-points, 128-point k-mesh for the optics, 156 bands, k·p interpolation between the k-points): 2.8 min on 4 vCPUs (AMD EPYC)."]}}